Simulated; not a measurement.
{"formula": "CaCo5As3", "space_group": "Cmcm", "property": "orbital make-up of the electronic states", "method": {"name": "r²SCAN, with Löwdin's projections of the states", "program": "our DFT code", "known_error": "In our tests on 61 crystals, our DFT code and VASP agreed within 0.05 eV on a centre and 1 point on a share nine times in ten, but another choice of orbitals often changes a share by 10 to 60% of itself, and typically moves a centre by 0.1 eV, or by 0.3 for an early metal's d and 0.7 for a metal's p."}, "notes": ["Our DFT code projects the states on free atoms' orbitals, made orthogonal by Löwdin's method, and our own script averages over energy, so counts and shares are approximate.", "A shell's centre is the mean energy of the middle 80% of its filled states, over all its element's atoms, and its marks are the means around their 10% and 90% points. Its count includes its share of the bonds, so a formally empty shell has one too.", "Energies are from the Fermi level, and states are counted down to −12 eV, or −17 for As 4s and As 4p. A shell may have gaps between its marks, so its centre is a mean and needn't be a level. Weight in a distant band can pull a mark far out, and the centre too.", "Densities of states are of both spins, and are converged to about 5%, except beside narrow peaks and in dips. Those at the Fermi level are averaged over about 0.1 eV, so beside a steep edge they take in its tail.", "The rest of the states lies in shells that aren't named, such as most elements' outer s, or in no orbital, as between the atoms. Most metals' empty p shells aren't projected on, so their neighbours' counts and shares take in part of that weight.", "The empty d shell of Ca is projected on for the shares, and not for the counts.", "The d shell of Ca is wide enough to take in part of the neighbours' states, so its weight at the Fermi level can be too high.", "The remaining notes are on the crystal's structure and ground state.", "r²SCAN puts the magnetic metals Cr, Fe and Co too low in energy beside many of their compounds, so one that has been made can seem unstable, most of all where that element is among its competing phases.", "r²SCAN can give a metal moments that are too large, or that the real one lacks, and can choose the wrong order."], "values": {"filled_shells": {"Co 3d": {"electrons_per_atom": 7.9, "centre_eV": -1.99, "lower_mark_eV": -4.3, "upper_mark_eV": -0.6}, "As 4s": {"electrons_per_atom": 1.6, "centre_eV": -12.42, "lower_mark_eV": -13.5, "upper_mark_eV": -8.5}, "As 4p": {"electrons_per_atom": 3.9, "centre_eV": -4.75, "lower_mark_eV": -6.8, "upper_mark_eV": -1.9}}, "states_at_the_fermi_level_per_eV_per_atom": 0.36, "mean_states_per_eV_per_atom_in_ranges_from_the_fermi_level": {"−1.5 to 0 eV": 1.3, "−0.3 to 0 eV": 0.48, "0 to 0.3 eV": 0.41, "0 to 1.5 eV": 0.6}, "shares_at_the_fermi_level_percent": {"Co 3d": 78, "As 4p": 12, "Ca 3d": 4, "As 4s": 1, "the rest": 5}, "states_at_the_fermi_level_per_eV_per_atom_of_its_element": {"Ca 3d": 0.12, "Co 3d": 0.51, "As 4s": 0.012, "As 4p": 0.13}}, "structure": {"cell": {"a": 3.71, "b": 12.006, "c": 11.568}, "sites": [["Ca", "4c", 0, 0.1624, 0.25], ["Co", "4a", 0, 0, 0], ["Co", "8f", 0, 0.193, 0.5643], ["Co", "8f", 0, 0.4521, 0.1487], ["As", "4c", 0, 0.8797, 0.25], ["As", "8f", 0, 0.3795, 0.5433]], "relaxed_in": "r²SCAN", "starting_structure": "a calculated one from the Alexandria database"}, "ground_state": {"method": "r²SCAN", "program": "our DFT code", "energy_above_hull_meV_per_atom": 69, "magnetic_order": "antiferromagnetic"}, "notes_on_the_results": {"notes": ["Within 1.5 eV of the Fermi level the density of states, per eV and atom and averaged over about 0.1 eV, is highest (1.77) at −0.90 eV. It stays above half of that from −2.98 to −0.28 eV, which reaches beyond those 1.5 eV. Within 1.5 eV of the Fermi level it is lowest (0.35) at −0.05 eV."]}, "run_times": {"this_property": ["Our DFT code, r²SCAN single point with density of states, 2 runs (36 atoms, 90 k-points, 648-point k-mesh for the density of states, spin-polarised): 9.6 to 9.8 min each on 16 vCPUs (AMD EPYC).", "Of these, the runs added for the analysis of the shells (methods run: r²SCAN) used 2.6 vCPU-hours.", "Of these, the runs added for the analysis of the Fermi level (methods run: r²SCAN) used 2.6 vCPU-hours.", "A calculation may also rest on runs that weren't added for it."]}}